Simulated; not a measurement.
{"formula": "Ca2InMoO6", "space_group": "C2/m", "property": "orbital make-up of the electronic states", "method": {"name": "r²SCAN+U (U = 2.7 eV on Mo), with Löwdin's projections of the states", "program": "our DFT code", "known_error": "In our tests on eleven compounds of Cr to Ni, VASP's U, which acts on other orbitals than our DFT code's, gave the d states 1 to 9 points more of the valence edge, in one made the lowest empty state another band's, and moved the d states' centre up by up to 0.4 eV and the anion's p down by up to 0.6 in the five where those were compared, while another choice of orbitals often changes a share by 10 to 60% of itself."}, "notes": ["Our DFT code projects the states on free atoms' orbitals, made orthogonal by Löwdin's method, and our own script averages over energy, so counts and shares are approximate.", "A shell's centre is the mean energy of the middle 80% of its filled states, over all its element's atoms, and its marks are the means around their 10% and 90% points. Its count includes its share of the bonds, so a formally empty shell has one too.", "What a shell has below the lowest energy that is counted, as in the 2s bands of N, O and F, is left out, so its count can be short.", "Energies are from the valence-band top, and states are counted down to −12 eV, or −17 for In 5s. A shell may have gaps between its marks, so its centre is a mean and needn't be a level. Weight in a distant band can pull a mark far out, and the centre too.", "The U lowers the filled states of the shell that it acts on and raises the empty ones, so these figures depend on its size.", "The shares of the highest filled and the lowest empty state are means over any states that are degenerate with them. Those within 0.3 eV can differ, since a flatter band nearby can outweigh that state.", "The rest of the states lies in shells that aren't named, such as most elements' outer s, or in no orbital, as between the atoms. Most metals' empty p shells aren't projected on, so their neighbours' counts and shares take in part of that weight.", "The empty d shell of Ca is projected on for the shares, and not for the counts.", "The d shell of Ca is wide enough to take in part of the neighbours' states, so its weight in the filled states can be too high.", "These states are calculated without spin–orbit coupling, which would split In 5p.", "The remaining notes are on the crystal's structure and ground state.", "The gap in r²SCAN+U may be too narrow, but a U on Mo or W can also open a gap in a crystal that is really a metal.", "r²SCAN+U can choose the wrong magnetic order, or give one to a crystal that really has none.", "A U can give moments to a compound with one d electron that really has none, as it does the metal SrVO₃, and VO₂, whose ions really pair."], "caution": "The crystal's structure or ground state is in some doubt; see the notes after the results.", "structure": {"cell": {"a": 9.661, "b": 5.677, "c": 5.614, "beta": 125.44}, "sites": [["Ca", "4i", 0.2495, 0, 0.7205], ["In", "2a", 0, 0, 0], ["Mo", "2d", 0, 0.5, 0.5], ["O", "4i", 0.2707, 0, 0.1596], ["O", "8j", 0.0644, 0.2566, 0.3218]], "relaxed_in": "r²SCAN+U (U = 2.7 eV on Mo)", "starting_structure": "a calculated one from the Alexandria database"}, "values": {"filled_shells": {"In 5s": {"electrons_per_atom": 0.5, "centre_eV": -6.77, "lower_mark_eV": -7.4, "upper_mark_eV": -4.4}, "In 5p": {"electrons_per_atom": 0.7, "centre_eV": -4.86, "lower_mark_eV": -6.1, "upper_mark_eV": -2.9}, "Mo 4d": {"electrons_per_atom": 3.5, "centre_eV": -4.82, "lower_mark_eV": -6.3, "upper_mark_eV": -0.7}, "O 2p": {"electrons_per_atom": 5.1, "centre_eV": -3.44, "lower_mark_eV": -5.8, "upper_mark_eV": -1.9}}, "shares_within_0.3_eV_of_the_valence_band_top_percent": {"Mo 4d": 48, "O 2p": 44, "Ca 3d": 3, "In 5p": 1, "the rest": 4}, "shares_within_0.3_eV_of_the_conduction_band_bottom_percent": {"Mo 4d": 64, "O 2p": 23, "In 5s": 4, "Ca 3d": 3, "In 5p": 2, "the rest": 5}, "shares_of_the_highest_filled_state_percent": {"O 2p": 47, "Mo 4d": 46, "Ca 3d": 3, "In 5p": 1, "the rest": 3}, "shares_of_the_lowest_empty_state_percent": {"Mo 4d": 61, "In 5s": 15, "O 2p": 15, "Ca 3d": 2, "the rest": 7}}, "ground_state": {"method": "r²SCAN+U", "program": "our DFT code", "energy_above_hull_meV_per_atom": 51, "magnetic_order": "antiferromagnetic"}, "notes_on_the_results": {"notes": ["The remaining notes are on the crystal's structure and ground state.", "The electrons with a U may settle in several states, and this is the lowest that a search found in this cell."]}, "run_times": {"this_property": ["Our DFT code, r²SCAN+U single point with density of states, 2 runs (20 atoms, 100 k-points, 700-point k-mesh for the density of states, spin-polarised): 2.2 to 3.0 min each on 16 vCPUs.", "Of these, the runs added for the analysis of the shells (methods run: r²SCAN+U) used 36 vCPU-minutes.", "Of these, the runs added for the analysis of the band edges (methods run: r²SCAN+U) used 47 vCPU-minutes.", "A calculation may also rest on runs that weren't added for it."]}}